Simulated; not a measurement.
{"formula": "Pd8Ge2Te", "space_group": "C2/m", "property": "orbital make-up of the electronic states", "method": {"name": "r²SCAN, with Löwdin's projections of the states", "program": "our DFT code", "known_error": "In our tests on 61 crystals, our DFT code and VASP agreed within 0.05 eV on a centre and 1 point on a share nine times in ten, but another choice of orbitals often changes a share by 10 to 60% of itself, and typically moves a centre by 0.1 eV, or by 0.3 for an early metal's d and 0.7 for a metal's p."}, "notes": ["Our DFT code projects the states on free atoms' orbitals, made orthogonal by Löwdin's method, and our own script averages over energy, so counts and shares are approximate.", "A shell's centre is the mean energy of the middle 80% of its filled states, over all its element's atoms, and its marks are the means around their 10% and 90% points. Its count includes its share of the bonds, so a formally empty shell has one too.", "Energies are from the Fermi level, and states are counted down to −12 eV, or −17 for Ge 4s, Ge 4p, Te 5s and Te 5p. A shell may have gaps between its marks, so its centre is a mean and needn't be a level. Weight in a distant band can pull a mark far out, and the centre too.", "Densities of states are of both spins, and are converged to about 5%, except beside narrow peaks and in dips. Those at the Fermi level are averaged over about 0.1 eV, so beside a steep edge they take in its tail.", "The rest of the states lies in shells that aren't named, such as most elements' outer s, or in no orbital, as between the atoms. Most metals' empty p shells aren't projected on, so their neighbours' counts and shares take in part of that weight.", "These states are calculated without spin–orbit coupling, which would split Te 5p."], "values": {"filled_shells": {"Pd 4d": {"electrons_per_atom": 9.3, "centre_eV": -2.98, "lower_mark_eV": -5.1, "upper_mark_eV": -1.3}, "Ge 4s": {"electrons_per_atom": 1.4, "centre_eV": -9.64, "lower_mark_eV": -10.7, "upper_mark_eV": -3.0}, "Ge 4p": {"electrons_per_atom": 2.7, "centre_eV": -4.41, "lower_mark_eV": -6.2, "upper_mark_eV": -0.9}, "Te 5s": {"electrons_per_atom": 1.7, "centre_eV": -12.64, "lower_mark_eV": -13.3, "upper_mark_eV": -5.1}, "Te 5p": {"electrons_per_atom": 4.0, "centre_eV": -4.93, "lower_mark_eV": -6.6, "upper_mark_eV": -0.9}}, "states_at_the_fermi_level_per_eV_per_atom": 0.33, "mean_states_per_eV_per_atom_in_ranges_from_the_fermi_level": {"−1.5 to 0 eV": 0.82, "−0.3 to 0 eV": 0.42, "0 to 0.3 eV": 0.29, "0 to 1.5 eV": 0.32}, "shares_at_the_fermi_level_percent": {"Pd 4d": 52, "Ge 4p": 18, "Te 5p": 12, "Ge 4s": 3, "Te 5s": 2, "the rest": 12}, "states_at_the_fermi_level_per_eV_per_atom_of_its_element": {"Pd 4d": 0.24, "Ge 4s": 0.059, "Ge 4p": 0.32, "Te 5s": 0.064, "Te 5p": 0.45}}, "structure": {"cell": {"a": 14.922, "b": 3.999, "c": 6.258, "beta": 110.13}, "sites": [["Pd", "4i", 0.094, 0, 0.4663], ["Pd", "4i", 0.1742, 0, 0.9517], ["Pd", "4i", 0.3016, 0, 0.695], ["Pd", "4i", 0.4664, 0, 0.2513], ["Ge", "4i", 0.3118, 0, 0.3117], ["Te", "2a", 0, 0, 0]], "relaxed_in": "r²SCAN", "starting_structure": "a calculated one from the Alexandria database"}, "ground_state": {"method": "r²SCAN", "program": "our DFT code", "energy_above_hull_meV_per_atom": 9, "magnetic_order": "none"}, "notes_on_the_results": {"notes": ["Within 1.5 eV of the Fermi level the density of states, per eV and atom and averaged over about 0.1 eV, is highest (1.98) at −1.40 eV. Within 1.5 eV of the Fermi level it is lowest (0.24) at +0.95 eV."]}, "run_times": {"this_property": ["Our DFT code, r²SCAN single point with density of states (11 atoms, 486 k-points, 3,179-point k-mesh for the density of states): 98 s on 16 vCPUs (AMD EPYC)."]}}